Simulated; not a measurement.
{"what": "The least recoil energy that knocks Mo off a surface, as in sputtering and in the ion step of plasma atomic layer etching", "surface": "bare Mo(110), then modified (added F: 4 in the cell, or 4.8 per nm²)", "kick": "It's given to the Mo atom, along the outward normal.", "series": "Other records change the material, its ending, the modifier, its coverage, the kicked atoms or the angle.", "method": "Born–Oppenheimer molecular dynamics in plane-wave PAW DFT, with r²SCAN in VASP, a cutoff of 400 eV and no dipole correction. It has a shifted 2×2 mesh, Gaussian smearing of 0.2 eV, whose free energy it follows, and the PAW files F and Mo.", "search": "The kicked atoms are given one common velocity, and the rest start still, at 0 K. Velocity Verlet moves them on VASP's forces, with no thermostat and a time step that keeps each move under about 0.1 Å. As bonds stretch, the electrons are solved again from spin-polarised starts, and a lower state is taken. A trial near the threshold then goes back to about where that state became the lower. The energy that it still gains is added to the outward motion of the kicked atoms and their ligands. A trial ends once the leading atom has turned back, or has come clear, with whatever it carries, by 2.5 Å more than the covalent radii's sum and at least 4 Å, or by 0.8 Å less once it's over the whole slab and pulled by under 0.2 eV/Å. One that does neither in 1.6 ps or 700 steps, or that nears the slab's next image, counts as not leaving. One that is clear counts as leaving if it has energy to spare. That is its kinetic energy along the normal, less the binding that remains and the numerical drift of the total energy, of which a hot molecule, or one with atoms that weren't kicked, is charged only its rise's share. The binding comes from the slab and the fragment calculated apart, each neutral and as it stands. Kicks are tried until one that takes it off and one that doesn't lie within 6%. That assumes that a stronger kick never does less, which can fail where the atom runs into others or can take them with it. Where that seemed likely, a weaker kick was tried too.", "limits": "This is one site and one direction, and counts only the first flight. What leaves is taken to be neutral, and the electrons stay in their lowest state that was found. Their total spin is free to change, which a real flight may be too quick for, and would then cost more. There are no vibrations, which would spread the threshold, and no spin–orbit coupling, which would lower it for a heavy open-shell atom. It isn't the ion energy at which sputtering begins, since an ion passes on only part of its energy, and that has to be turned outwards.", "check_against_measurements": "Three thresholds in r²SCAN were checked against electron-beam damage. A threshold's largest part is the energy to free an atom, which was checked by 24 elements' cohesive energies, without zero-point or spin–orbit terms. In r²SCAN those are a mean of 0.36 eV (6%) off, and the differences between elements 0.51 eV (25%), of which 94% have the right sign. The three thresholds meet the marks that were set beforehand, but those differences miss theirs, of 20%, so a comparison between elemental solids is rough. Mo's own cohesive energy is 5.70 eV, 16.5% under the measured one (Kittel, 2005). Its bonds to other elements weren't checked.", "slab": "Mo₆₀F₄, over 84 Å². The slab was cut from the bulk crystal, with 5 atomic layers. The lowest 2 are held at the bulk's places. The modified layer is the lowest, in r²SCAN+rVV10 in our DFT code, of those that learned potentials proposed after 6,667 trial structures. A plasma leaves a layer that is less ordered, and often thicker. Its lattice is r²SCAN+rVV10's, from our DFT code. Its free atoms were relaxed in r²SCAN in VASP, to a largest force of 0.04 eV/Å.", "threshold_in_r²SCAN": {"eV": 8.76, "between_eV": [8.527, 8.996], "found": "as the middle of those two kicks, to within 2.7%", "the_Mo_leaves_just_above_it_as": "Mo", "ratio_to_the_frozen_removal_energy": 1.24}, "the_kicked_atoms": {"about": "In r²SCAN, before the kick. Bonds are judged by distance, up to 1.25 times the covalent radii's sum, but none is counted between a compound's cations, and only one for an H on a non-metal. Bader's charges scatter by about 0.1 e between like atoms.", "kicked_mass_Da": 96.0, "depth_of_the_Mo_under_the_highest_atom_Å": 1.37, "bonds_to_the_rest_Å": {"Mo–Mo": [2.48, 2.51, 2.72, 2.73, 3.0, 3.06, 3.06, 3.12, 3.13, 3.3], "Mo–F": [2.3, 2.33]}, "in_the_way": "Going straight, a kicked Mo would pass 1.85 Å from F 63. They're 2.30 Å apart at rest, and their covalent radii sum to 2.11. So it probably has to squeeze past, and the threshold may not be a measure of its bonds alone.", "Bader_charges_e": {"the_kicked_Mo": 0.34, "mean_of_the_atoms_that_hold_it": {"F": -0.72, "Mo": 0.13}}}, "frozen_removal_energy": {"about": "The energy to take the kicked atoms far away with every atom frozen, theirs and the slab's, as single points on the r²SCAN structure. The slab and the free atoms are each neutral, and each the lowest that a few starting spins led to. The other methods start from r²SCAN's electronic states, and only rVV10 has long-range dispersion. Nothing relaxes, so it's more than a desorption energy.", "eV": {"r²SCAN": 7.05, "r²SCAN+rVV10": 7.47, "PBEsol": 8.66, "RPBE": 6.56}, "the_methods": "agree that it costs energy", "spread_eV": 2.09, "spread_%_of_r²SCAN's": 29.7, "moments_in_r²SCAN_μB": {"free Mo": 6, "the slab that is left": 0.0}}, "trials_in_r²SCAN": [{"kick_eV": 8.527, "outcome": "the Mo turned back", "after_fs": 398, "steps_calculated": 129, "highest_rise_Å": 4.31, "gained_by_changes_of_spin_state_eV": 0.13, "drift_of_the_total_energy_%_of_the_kick": 0.0}, {"kick_eV": 8.996, "outcome": "Mo leaves", "after_fs": 272, "steps_calculated": 91, "highest_rise_Å": 4.87, "kinetic_energy_along_the_normal_eV": 0.25, "binding_that_remains_eV": 0.13, "spare_eV": 0.11, "gained_by_changes_of_spin_state_eV": 0.14, "drift_of_the_total_energy_%_of_the_kick": 0.0}, {"kick_eV": 9.491, "outcome": "Mo leaves", "after_fs": 227, "steps_calculated": 79, "highest_rise_Å": 4.95, "kinetic_energy_along_the_normal_eV": 0.71, "binding_that_remains_eV": 0.14, "spare_eV": 0.58, "gained_by_changes_of_spin_state_eV": 0.04, "drift_of_the_total_energy_%_of_the_kick": -0.1}, {"kick_eV": 10.17, "outcome": "Mo leaves", "after_fs": 197, "steps_calculated": 71, "highest_rise_Å": 5.02, "kinetic_energy_along_the_normal_eV": 1.36, "binding_that_remains_eV": 0.14, "spare_eV": 1.23, "gained_by_changes_of_spin_state_eV": 0.05, "drift_of_the_total_energy_%_of_the_kick": -0.1}], "least_energy_of_a_particle_that_could_give_the_kick": {"about": "By the kinematics of one elastic head-on collision, from the r²SCAN threshold. They hold only for one direct hit from behind the atom, as by an electron that has crossed a thin foil, and aren't thresholds for a plasma's ions.", "an_ion_eV": {"He": 57.0, "Ne": 15.3, "Ar": 10.6, "Kr": 8.8, "Xe": 8.98}, "an_electron_keV": 297.0}, "tests_of_the_method": {"The frozen removal energy in r²SCAN on a shifted 4×4 mesh": {"eV": 7.06, "difference_eV": 0.01, "difference_%": 0.2}}, "structure": {"about": "In Å, with atoms counted from 0.", "cell": [[10.428, 0.0, 0.0], [-3.792, 8.044, 0.0], [0.0, 0.0, 24.3]], "symbols": ["Mo", "Mo", "Mo", "Mo", "Mo", "Mo", "Mo", "Mo", "Mo", "Mo", "Mo", "Mo", "Mo", "Mo", "Mo", "Mo", "Mo", "Mo", "Mo", "Mo", "Mo", "Mo", "Mo", "Mo", "Mo", "Mo", "Mo", "Mo", "Mo", "Mo", "Mo", "Mo", "Mo", "Mo", "Mo", "Mo", "Mo", "Mo", "Mo", "Mo", "Mo", "Mo", "Mo", "Mo", "Mo", "Mo", "Mo", "Mo", "Mo", "Mo", "Mo", "Mo", "Mo", "Mo", "Mo", "Mo", "Mo", "Mo", "Mo", "Mo", "F", "F", "F", "F"], "positions": [[-0.474, 4.692, 2.0], [0.0, 7.373, 2.0], [1.422, 0.67, 2.0], [1.896, 3.352, 2.0], [2.37, 6.033, 2.0], [4.266, 2.011, 2.0], [4.74, 4.692, 2.0], [5.214, 7.373, 2.0], [6.636, 0.67, 2.0], [7.11, 3.352, 2.0], [-2.844, 6.033, 2.0], [-0.948, 2.011, 2.0], [0.948, 5.362, 4.223], [5.214, 0.0, 4.223], [2.844, 1.341, 4.223], [3.318, 4.022, 4.223], [3.792, 6.703, 4.223], [5.688, 2.681, 4.223], [6.162, 5.362, 4.223], [0.0, 0.0, 4.223], [8.058, 1.341, 4.223], [-1.896, 4.022, 4.223], [-1.422, 6.703, 4.223], [0.474, 2.681, 4.223], [2.368, 6.028, 6.446], [6.635, 0.682, 6.447], [4.261, 2.009, 6.444], [4.74, 4.705, 6.447], [5.21, 7.37, 6.443], [7.107, 3.346, 6.442], [-2.837, 6.031, 6.453], [1.423, 0.659, 6.447], [-0.947, 2.02, 6.444], [-0.476, 4.685, 6.448], [0.006, 7.371, 6.455], [1.893, 3.359, 6.444], [3.788, 6.724, 8.684], [8.057, 1.334, 8.683], [5.665, 2.697, 8.684], [6.17, 5.37, 8.666], [-0.02, 0.023, 8.672], [-1.894, 4.015, 8.708], [-1.402, 6.674, 8.708], [2.831, 1.365, 8.671], [0.479, 2.678, 8.659], [0.949, 5.357, 8.714], [5.211, 0.006, 8.67], [3.324, 4.019, 8.685], [5.25, 7.213, 10.854], [-0.905, 2.038, 10.846], [7.119, 3.4, 10.779], [-2.924, 6.143, 10.83], [1.45, 0.609, 10.777], [-0.376, 4.456, 10.924], [-0.021, 7.497, 10.823], [4.365, 1.89, 10.85], [1.859, 3.325, 10.856], [2.32, 6.049, 10.775], [6.622, 0.825, 10.838], [4.641, 4.796, 10.833], [3.662, 3.321, 12.287], [0.583, 6.073, 12.294], [4.585, 8.663, 12.284], [-2.202, 4.766, 12.294]], "held_atoms": [0, 1, 2, 3, 4, 5, 6, 7, 8, 9, 10, 11, 12, 13, 14, 15, 16, 17, 18, 19, 20, 21, 22, 23], "kicked_atoms": [53], "direction_of_the_kick": [0, 0, 1], "moves_of_over_0.2_Å_by_the_end_of_the_trial_at_8.996_eV": {"Mo 53": [0.57, -1.7, 4.87], "Mo 58": [0.04, 0.16, 0.19], "Mo 59": [-0.13, 0.09, 0.16], "F 60": [0.5, 0.15, 0.24], "F 61": [0.27, -0.08, -0.14], "F 62": [-0.49, -0.39, 0.26]}}, "run_times": ["r²SCAN relaxation in VASP (64 atoms): 1,079 s on 32 vCPUs (Intel Xeon).", "single point in VASP (r²SCAN), 7 runs (63 to 64 atoms): 236 to 1,038 s each on 32 vCPUs (AMD EPYC, Intel Xeon).", "single points of a free atom or molecule in VASP, in several spin states (r²SCAN) (1 atoms): 260 s on 16 vCPUs (AMD EPYC).", "a leg of a r²SCAN trajectory in VASP, 13 runs (64 atoms): 1,660 to 4,942 s each on 32 vCPUs (AMD EPYC, Intel Xeon).", "single points in VASP (r²SCAN, r²SCAN+rVV10, PBEsol, RPBE), 2 runs (63 to 64 atoms): 372 to 386 s each on 32 vCPUs (Intel Xeon).", "single points of a free atom or molecule in VASP, in several spin states (r²SCAN, r²SCAN+rVV10, PBEsol, RPBE) (1 atoms): 277 s on 16 vCPUs (AMD EPYC).", "r²SCAN single point in VASP, with Bader's charges by critic2 (64 atoms): 448 s on 32 vCPUs (AMD EPYC)."]}